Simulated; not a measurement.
{"formula": "SnSO4", "space_group": "Pnma", "property": "band gap under pressure", "method": {"name": "r²SCAN+rVV10, from cells of slightly less and more volume with the shape and atoms relaxed, at 0 K", "program": "dft", "known_error": "In our tests of r²SCAN on nine mostly stiff crystals without moments, the gap's dE/d ln V was on average 1.0 eV from the measured one and its dE/dP 7 meV per GPa, though a soft crystal's error per GPa can be many times that."}, "notes": ["Its molecules, chains or layers are only weakly bound to one another, so the modulus, and any slope per GPa, is rough.", "The slopes leave out spin–orbit coupling, which can change them.", "The remaining notes are on the crystal's structure and ground state.", "The gap in r²SCAN+rVV10 is typically 20 to 30% too narrow, by our tests."], "caution": "Some of these results are doubtful; see the notes after them.", "structure": {"cell": {"a": 8.75, "b": 5.339, "c": 7.093}, "sites": [["Sn", "4c", 0.2153, 0.25, 0.2167], ["S", "4c", 0.0775, 0.25, 0.6767], ["O", "4c", 0.2014, 0.25, 0.5317], ["O", "4c", 0.4244, 0.25, 0.9036], ["O", "8d", 0.1002, 0.0229, 0.7963]], "relaxed_in": "r²SCAN+rVV10", "starting_structure": "a calculated one from the Materials Project"}, "values": {"gap_slope_with_pressure_meV_per_GPa": -96.4, "gap_slope_with_log_volume_eV": 2.55, "least_direct_gap_slope_with_log_volume_eV": 0.72, "hydrostatic_bulk_modulus_GPa": 26.5}, "ground_state": {"method": "r²SCAN+rVV10", "program": "dft", "energy_above_hull_meV_per_atom": 54, "band_gap_eV": 4.46, "band_gap_with_spin_orbit_eV": 4.42, "magnetic_order": "none"}, "notes_on_the_results": {"notes": ["With 2% less and more volume (steps of 0.02 in ln V), and the shape and atoms relaxed, the pressure changes by +0.59 and −0.46 GPa, which is a bulk modulus of 26.5 GPa. Each 1% of volume changes a by 0.53%, b by −0.02% and c by 0.49%.", "The r²SCAN+rVV10 gap changes by −52 meV when squeezed and by +50 meV when stretched, so dE/d ln V is 2.55 eV and dE/dP is −96.4 meV per GPa.", "The least direct gap changes by −14 meV when squeezed and by +15 meV when stretched, so its dE/d ln V is 0.72 eV and its dE/dP is −27.3 meV per GPa.", "A slope of under 1 eV in the volume is within the method's error, so even its sign is unsure.", "The remaining notes are on the crystal's structure and ground state.", "The crystal's relaxation began in space group P2_1/c with 24 atoms in the primitive cell, and ended within 0.03 Å of the higher symmetry of space group Pnma."]}, "run_times": {"this_property": ["r²SCAN+rVV10 relaxation in a fixed cell, 9 runs (24 atoms, 120 k-points): from 12 s (1 step) to 50 s (7 steps) on 16 vCPUs (AMD EPYC), summing to 4.5 min.", "r²SCAN+rVV10 single point with band energies, 3 runs (24 atoms, 36 k-points, bands at 53 k-points): 10 to 11 s each on 16 vCPUs (AMD EPYC), summing to 31 s.", "Together these used 80 vCPU-minutes."]}}